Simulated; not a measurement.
{"material": "In₀.₁₂₅Al₀.₆₂₅Ga₀.₂₅N/GaN on GaN(10−10)", "family": "junctions of wurtzite nitrides and oxides", "design": {"substrate": "GaN", "face": "10-10", "first": "In0.125Al0.625Ga0.25N", "second": "GaN"}, "junction": "In₀.₁₂₅Al₀.₆₂₅Ga₀.₂₅N/GaN on GaN(10−10)", "substrate": "GaN", "face": "10-10", "method": "VASP. Each layer is strained to the substrate's lattice and relaxed in r²SCAN+rVV10. Its band edges are HSE06's, plus the shift that spin–orbit coupling gives the valence edge in r²SCAN. A superlattice of the two, relaxed in r²SCAN, lines them up. An alloy's conduction edge is the centre of its lowest unfolded valley.", "check_against_measurements": {"summary": "Against ten measured wurtzite junctions, all with GaN or ZnO as one side, changes in the barrier for holes were worse than predicting none. That comes from ScAlN on GaN, which missed a second-hand value (Jin et al., 2020, as quoted by Lonergan et al., 2026) by 0.79 eV. Our DFT code gives the same barrier within 0.01, and the cause is unchecked. Scandium was left out of these rules after that was seen. The other nine missed by 0.07 on average, where their measured barriers average only 0.11 and none is over 0.25, so they miss the bar too. Of four barriers for electrons, two came out at about half the measured value, and one at over twice it. Larger barriers are unchecked, and the gaps weren't scored.", "properties": {"barrier for electrons": {"bar": "missed, with only four measured junctions against the six needed, which were 0.18 eV off on barriers that average 0.33", "least_change_taken_as_resolved": "0.35 eV"}, "barrier for holes": {"bar": "missed, with an error in a change of 0.25 eV, or 0.09 without one junction with scandium, where predicting no change has 0.17 and the bar is half of that", "least_change_taken_as_resolved": "0.35 eV"}}, "failed": {"barrier for holes, counting one junction with scandium, which was then left out of the family": "an error in a change of 0.25 eV, against a bar of 0.09 and 0.17 for predicting no change"}}, "limits": "The atoms are at rest and the interfaces abrupt. Each layer is taken as coherent and uniform, whether or not it could be grown so. This method's gaps are mostly too small, by up to about 0.3 eV in cubic III–V compounds, 0.5 in cubic II–VI ones and 0.9 in ZnO, so it can close a narrow gap that is really open. An alloy's small cell can split its top valence bands without any strain, which lifts its valence edge. The small cell also mixes the valleys, so the conduction edge can lie 0.3 eV above the cell's lowest level, and is then uncertain by about 0.1.", "definition": "A barrier is the step in energy that a carrier meets in passing from the first layer into the second, as the mean of the superlattice's two interfaces. For electrons it is the second layer's conduction edge less the first's, and for holes the first layer's valence edge less the second's.", "barriers_eV": {"HSE06": {"electrons": -0.277, "holes": -0.239}, "HSE06 with spin–orbit coupling": {"electrons": -0.277, "holes": -0.242}}, "alignment_as_calculated": "of type I, with both carriers in the second layer, though its smaller barrier is near enough to zero for the method's error to change the type", "first_layer": {"material": "In0.125Al0.625Ga0.25N", "cell": "one special quasirandom structure of 32 atoms", "unstrained_a_by_Vegards_law_A": 3.177, "mean_strain_in_plane_percent": 0.71, "strain_along_growth_axis_percent": -0.36, "mean_tensile_stress_in_plane_GPa": 2.6, "mean_bond_lengths_A": {"Al–N": 1.911, "Ga–N": 1.956, "In–N": 2.098}, "band_gap_eV": {"HSE06": 3.74, "HSE06 with spin–orbit coupling": 3.741}, "HSE06_valleys_above_conduction_edge_eV": {"Γ": [0.0], "U": [1.69, 1.73, 1.7], "K": [2.19], "M": [2.61, 2.56, 2.58]}, "r2SCAN_splitting_of_top_two_valence_bands_by_strain_and_the_cells_low_symmetry_eV": 0.113, "structure_before_relaxing": {"cell_A": [[10.362, 0.0, 0.0], [0.0, 6.364, 0.0], [0.0, -3.182, 5.479]], "symbols": ["In", "N", "Al", "N", "Al", "N", "Al", "N", "Ga", "N", "Al", "N", "Al", "N", "Al", "N", "Al", "N", "Ga", "N", "Ga", "N", "Al", "N", "Al", "N", "In", "N", "Ga", "N", "Al", "N"], "positions_A": [[1.295, 0.0, 1.826], [3.238, 0.0, 1.826], [3.886, 1.591, 0.913], [0.648, 1.591, 0.913], [1.295, -1.591, 4.566], [3.238, -1.591, 4.566], [3.886, 0.0, 3.653], [0.648, 0.0, 3.653], [1.295, 3.182, 1.826], [3.238, 3.182, 1.826], [3.886, 4.773, 0.913], [0.648, 4.773, 0.913], [1.295, 1.591, 4.566], [3.238, 1.591, 4.566], [3.886, 3.182, 3.653], [0.648, 3.182, 3.653], [6.476, 0.0, 1.826], [8.419, 0.0, 1.826], [9.067, 1.591, 0.913], [5.829, 1.591, 0.913], [6.476, -1.591, 4.566], [8.419, -1.591, 4.566], [9.067, 0.0, 3.653], [5.829, 0.0, 3.653], [6.476, 3.182, 1.826], [8.419, 3.182, 1.826], [9.067, 4.773, 0.913], [5.829, 4.773, 0.913], [6.476, 1.591, 4.566], [8.419, 1.591, 4.566], [9.067, 3.182, 3.653], [5.829, 3.182, 3.653]]}, "structure_after_relaxing": {"cell_A": [[10.362, 0.0, 0.0], [0.0, 6.364, 0.0], [0.0, -3.182, 5.483]], "symbols": ["In", "N", "Al", "N", "Al", "N", "Al", "N", "Ga", "N", "Al", "N", "Al", "N", "Al", "N", "Al", "N", "Ga", "N", "Ga", "N", "Al", "N", "Al", "N", "In", "N", "Ga", "N", "Al", "N"], "positions_A": [[1.367, 0.032, 1.847], [3.49, -0.0, 1.816], [3.935, 1.598, 0.889], [0.599, 1.69, 0.829], [1.269, -1.575, 4.568], [3.223, -1.588, 4.564], [3.912, -0.009, 3.668], [0.578, 0.009, 3.798], [1.348, 3.165, 1.832], [3.329, 3.168, 1.817], [3.931, 4.755, 0.893], [0.793, 4.683, 0.83], [1.327, 1.578, 4.552], [3.264, 1.581, 4.548], [3.86, 3.184, 3.657], [0.651, 3.178, 3.697], [6.409, 0.014, 1.839], [8.318, 0.093, 1.929], [9.0, 1.606, 0.927], [5.833, 1.6, 0.932], [6.469, -1.6, 4.557], [8.442, -1.599, 4.52], [9.023, 0.014, 3.669], [5.798, -0.01, 3.64], [6.42, 3.167, 1.845], [8.305, 3.092, 1.942], [9.043, 4.763, 0.926], [5.852, 4.762, 0.944], [6.441, 1.598, 4.543], [8.388, 1.601, 4.425], [9.055, 3.17, 3.654], [5.757, 3.19, 3.627]]}}, "second_layer": {"material": "GaN", "cell": "four atoms", "unstrained_a_by_Vegards_law_A": 3.182, "mean_strain_in_plane_percent": 0.0, "strain_along_growth_axis_percent": -0.0, "mean_tensile_stress_in_plane_GPa": 0.0, "mean_bond_lengths_A": {"Ga–N": 1.947}, "band_gap_eV": {"HSE06": 3.224, "HSE06 with spin–orbit coupling": 3.222}, "HSE06_valleys_above_conduction_edge_eV": {"Γ": [-0.0], "U": [2.18, 2.18, 2.18], "K": [3.11], "M": [3.15, 3.15, 3.15]}, "r2SCAN_splitting_of_top_two_valence_bands_eV": 0.004, "structure_before_relaxing": {"cell_A": [[5.181, 0.0, 0.0], [0.0, 3.182, 0.0], [0.0, -1.591, 2.756]], "symbols": ["Ga", "N", "Ga", "N"], "positions_A": [[1.295, 0.0, 1.837], [3.238, 0.0, 1.837], [3.886, 1.591, 0.919], [0.648, 1.591, 0.919]]}, "structure_after_relaxing": {"cell_A": [[5.181, 0.0, 0.0], [0.0, 3.182, 0.0], [0.0, -1.591, 2.756]], "symbols": ["Ga", "N", "Ga", "N"], "positions_A": [[1.291, 0.0, 1.837], [3.243, 0.0, 1.837], [3.881, 1.591, 0.919], [0.652, 1.591, 0.919]]}}, "superlattice_before_relaxing": {"cell_A": [[10.362, 0.0, 0.0], [0.0, 6.364, 0.0], [0.0, 0.0, 21.988]], "symbols": ["In", "N", "Al", "N", "Al", "N", "Al", "N", "Ga", "N", "Al", "N", "Al", "N", "Al", "N", "Al", "N", "Ga", "N", "Ga", "N", "Al", "N", "Al", "N", "In", "N", "Ga", "N", "Al", "N", "In", "N", "Al", "N", "Al", "N", "Al", "N", "Ga", "N", "Al", "N", "Al", "N", "Al", "N", "Al", "N", "Ga", "N", "Ga", "N", "Al", "N", "Al", "N", "In", "N", "Ga", "N", "Al", "N", "Ga", "N", "Ga", "N", "Ga", "N", "Ga", "N", "Ga", "N", "Ga", "N", "Ga", "N", "Ga", "N", "Ga", "N", "Ga", "N", "Ga", "N", "Ga", "N", "Ga", "N", "Ga", "N", "Ga", "N", "Ga", "N", "Ga", "N", "Ga", "N", "Ga", "N", "Ga", "N", "Ga", "N", "Ga", "N", "Ga", "N", "Ga", "N", "Ga", "N", "Ga", "N", "Ga", "N", "Ga", "N", "Ga", "N", "Ga", "N", "Ga", "N", "Ga", "N"], "positions_A": [[1.367, 0.032, 1.847], [3.49, 6.364, 1.816], [3.935, 1.598, 0.889], [0.599, 1.69, 0.829], [1.269, 4.789, 4.568], [3.223, 4.776, 4.564], [3.912, 6.355, 3.668], [0.578, 0.009, 3.798], [1.348, 3.165, 1.832], [3.329, 3.168, 1.817], [3.931, 4.755, 0.893], [0.793, 4.683, 0.83], [1.327, 1.578, 4.552], [3.264, 1.581, 4.548], [3.86, 3.184, 3.657], [0.651, 3.178, 3.697], [6.409, 0.014, 1.839], [8.318, 0.093, 1.929], [9.0, 1.606, 0.927], [5.833, 1.6, 0.932], [6.469, 4.764, 4.557], [8.442, 4.765, 4.52], [9.023, 0.014, 3.669], [5.798, 6.354, 3.64], [6.42, 3.167, 1.845], [8.305, 3.092, 1.942], [9.043, 4.763, 0.926], [5.852, 4.762, 0.944], [6.441, 1.598, 4.543], [8.388, 1.601, 4.425], [9.055, 3.17, 3.654], [5.757, 3.19, 3.627], [1.367, 3.214, 7.329], [3.49, 3.182, 7.298], [3.935, 4.78, 6.372], [0.599, 4.872, 6.312], [1.269, 1.607, 10.05], [3.223, 1.594, 10.046], [3.912, 3.173, 9.15], [0.578, 3.191, 9.28], [1.348, 6.347, 7.314], [3.329, 6.35, 7.3], [3.931, 1.573, 6.376], [0.793, 1.501, 6.312], [1.327, 4.76, 10.034], [3.264, 4.763, 10.031], [3.86, 0.002, 9.14], [0.651, 6.36, 9.18], [6.409, 3.196, 7.322], [8.318, 3.275, 7.412], [9.0, 4.788, 6.409], [5.833, 4.782, 6.415], [6.469, 1.582, 10.039], [8.442, 1.583, 10.003], [9.023, 3.196, 9.151], [5.798, 3.172, 9.123], [6.42, 6.349, 7.327], [8.305, 6.274, 7.424], [9.043, 1.581, 6.408], [5.852, 1.58, 6.427], [6.441, 4.78, 10.025], [8.388, 4.783, 9.908], [9.055, 6.352, 9.137], [5.757, 0.008, 9.11], [1.291, 0.0, 12.802], [3.243, -0.0, 12.802], [3.881, 1.591, 11.884], [0.652, 1.591, 11.884], [1.291, 4.773, 15.558], [3.243, 4.773, 15.558], [3.881, 6.364, 14.639], [0.652, 0.0, 14.64], [1.291, 3.182, 18.314], [3.243, 3.182, 18.314], [3.881, 4.773, 17.395], [0.652, 4.773, 17.395], [1.291, 1.591, 21.069], [3.243, 1.591, 21.069], [3.881, 3.182, 20.151], [0.652, 3.182, 20.151], [1.291, 3.182, 12.802], [3.243, 3.182, 12.802], [3.881, 4.773, 11.884], [0.652, 4.773, 11.884], [1.291, 1.591, 15.558], [3.243, 1.591, 15.558], [3.881, 3.182, 14.639], [0.652, 3.182, 14.64], [1.291, 0.0, 18.314], [3.243, -0.0, 18.314], [3.881, 1.591, 17.395], [0.652, 1.591, 17.395], [1.291, 4.773, 21.069], [3.243, 4.773, 21.069], [3.881, 6.364, 20.151], [0.652, -0.0, 20.151], [6.472, 0.0, 12.802], [8.424, -0.0, 12.802], [9.062, 1.591, 11.884], [5.833, 1.591, 11.884], [6.472, 4.773, 15.558], [8.424, 4.773, 15.558], [9.062, 6.364, 14.639], [5.833, 0.0, 14.64], [6.472, 3.182, 18.314], [8.424, 3.182, 18.314], [9.062, 4.773, 17.395], [5.833, 4.773, 17.395], [6.472, 1.591, 21.069], [8.424, 1.591, 21.069], [9.062, 3.182, 20.151], [5.833, 3.182, 20.151], [6.472, 3.182, 12.802], [8.424, 3.182, 12.802], [9.062, 4.773, 11.884], [5.833, 4.773, 11.884], [6.472, 1.591, 15.558], [8.424, 1.591, 15.558], [9.062, 3.182, 14.639], [5.833, 3.182, 14.64], [6.472, 0.0, 18.314], [8.424, -0.0, 18.314], [9.062, 1.591, 17.395], [5.833, 1.591, 17.395], [6.472, 4.773, 21.069], [8.424, 4.773, 21.069], [9.062, 6.364, 20.151], [5.833, -0.0, 20.151]]}, "superlattice_after_relaxing": {"cell_A": [[10.362, 0.0, 0.0], [0.0, 6.364, 0.0], [0.0, 0.0, 21.988]], "symbols": ["In", "N", "Al", "N", "Al", "N", "Al", "N", "Ga", "N", "Al", "N", "Al", "N", "Al", "N", "Al", "N", "Ga", "N", "Ga", "N", "Al", "N", "Al", "N", "In", "N", "Ga", "N", "Al", "N", "In", "N", "Al", "N", "Al", "N", "Al", "N", "Ga", "N", "Al", "N", "Al", "N", "Al", "N", "Al", "N", "Ga", "N", "Ga", "N", "Al", "N", "Al", "N", "In", "N", "Ga", "N", "Al", "N", "Ga", "N", "Ga", "N", "Ga", "N", "Ga", "N", "Ga", "N", "Ga", "N", "Ga", "N", "Ga", "N", "Ga", "N", "Ga", "N", "Ga", "N", "Ga", "N", "Ga", "N", "Ga", "N", "Ga", "N", "Ga", "N", "Ga", "N", "Ga", "N", "Ga", "N", "Ga", "N", "Ga", "N", "Ga", "N", "Ga", "N", "Ga", "N", "Ga", "N", "Ga", "N", "Ga", "N", "Ga", "N", "Ga", "N", "Ga", "N", "Ga", "N", "Ga", "N"], "positions_A": [[1.357, 0.025, 1.844], [3.484, 6.363, 1.849], [3.947, 1.6, 0.945], [0.581, 1.703, 0.857], [1.269, 4.788, 4.588], [3.221, 4.777, 4.577], [3.907, 6.356, 3.693], [0.584, 0.008, 3.811], [1.347, 3.17, 1.853], [3.328, 3.172, 1.85], [3.948, 4.757, 0.944], [0.757, 4.669, 0.842], [1.323, 1.58, 4.574], [3.26, 1.583, 4.565], [3.858, 3.185, 3.683], [0.651, 3.179, 3.718], [6.418, 0.015, 1.862], [8.323, 0.087, 1.946], [8.996, 1.609, 0.953], [5.838, 1.601, 0.963], [6.47, 4.766, 4.572], [8.444, 4.765, 4.545], [9.029, 0.011, 3.689], [5.796, 6.355, 3.658], [6.425, 3.168, 1.872], [8.305, 3.099, 1.964], [9.015, 4.76, 0.903], [5.865, 4.763, 0.966], [6.445, 1.597, 4.559], [8.394, 1.6, 4.454], [9.057, 3.172, 3.675], [5.756, 3.19, 3.649], [1.358, 3.214, 7.38], [3.483, 3.184, 7.29], [3.93, 4.78, 6.374], [0.601, 4.865, 6.336], [1.267, 1.581, 10.069], [3.197, 1.593, 9.963], [3.903, 3.181, 9.133], [0.565, 3.185, 9.344], [1.344, 6.349, 7.328], [3.327, 6.35, 7.287], [3.929, 1.576, 6.382], [0.784, 1.51, 6.337], [1.269, 4.782, 10.079], [3.197, 4.766, 9.968], [3.85, -0.005, 9.116], [0.631, 6.36, 9.185], [6.409, 3.201, 7.334], [8.319, 3.287, 7.459], [9.004, 4.786, 6.434], [5.83, 4.78, 6.425], [6.467, 1.58, 10.02], [8.44, 1.579, 10.006], [9.02, 3.204, 9.207], [5.795, 3.184, 9.129], [6.416, 6.344, 7.336], [8.3, 6.259, 7.464], [9.033, 1.58, 6.451], [5.856, 1.582, 6.443], [6.467, 4.782, 10.031], [8.436, 4.785, 10.058], [9.051, 6.34, 9.177], [5.753, -0.003, 9.111], [1.297, 0.001, 12.795], [3.25, 0.0, 12.772], [3.87, 1.59, 11.83], [0.672, 1.578, 11.854], [1.296, 4.773, 15.537], [3.249, 4.773, 15.547], [3.887, 6.363, 14.617], [0.656, -0.0, 14.624], [1.297, 3.18, 18.274], [3.249, 3.18, 18.321], [3.886, 4.774, 17.394], [0.657, 4.777, 17.372], [1.292, 1.615, 21.05], [3.261, 1.592, 21.155], [3.883, 3.171, 20.17], [0.664, 3.184, 20.097], [1.291, 3.18, 12.776], [3.246, 3.18, 12.77], [3.868, 4.772, 11.834], [0.674, 4.786, 11.861], [1.298, 1.59, 15.534], [3.249, 1.591, 15.543], [3.885, 3.182, 14.615], [0.657, 3.182, 14.616], [1.295, 0.002, 18.297], [3.247, 0.001, 18.328], [3.885, 1.589, 17.389], [0.659, 1.587, 17.367], [1.347, 4.752, 21.019], [3.307, 4.771, 21.135], [3.882, 6.374, 20.177], [0.669, 0.0, 20.145], [6.467, -0.0, 12.783], [8.424, 0.004, 12.788], [9.07, 1.587, 11.861], [5.828, 1.589, 11.858], [6.473, 4.772, 15.545], [8.426, 4.772, 15.535], [9.064, 6.364, 14.62], [5.836, -0.001, 14.623], [6.473, 3.178, 18.306], [8.425, 3.17, 18.268], [9.063, 4.774, 17.373], [5.838, 4.774, 17.389], [6.47, 1.594, 21.091], [8.424, 1.594, 21.069], [9.066, 3.168, 20.097], [5.828, 3.168, 20.145], [6.469, 3.181, 12.779], [8.428, 3.178, 12.781], [9.073, 4.777, 11.886], [5.824, 4.774, 11.865], [6.472, 1.591, 15.542], [8.424, 1.592, 15.525], [9.065, 3.182, 14.617], [5.836, 3.183, 14.62], [6.474, 0.004, 18.31], [8.429, 0.013, 18.274], [9.067, 1.591, 17.352], [5.834, 1.59, 17.381], [6.435, 4.771, 21.057], [8.365, 4.772, 20.895], [9.066, 6.38, 20.108], [5.828, 0.015, 20.151]]}, "run_times": ["r²SCAN+rVV10 relaxation of a strained layer in VASP, 2 runs (4 to 32 atoms): 87 to 1,749 s each on 16 vCPUs (AMD EPYC, Intel Xeon).", "r²SCAN and HSE06 levels of a strained layer in VASP, 2 runs (4 to 32 atoms): 257 to 1,883 s each on 16 vCPUs (AMD EPYC).", "r²SCAN levels of a strained layer, without and with spin–orbit coupling, in VASP, 2 runs (4 to 32 atoms): 47 to 682 s each on 16 vCPUs (AMD EPYC).", "r²SCAN relaxation of the superlattice in VASP (128 atoms): 1,823 s on 60 vCPUs (Intel Xeon)."]}